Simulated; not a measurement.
{"formula": "Ba3(VO)2(PO4)4", "space_group": "P-1", "property": "point defect", "of": {"defect": "K on Ba's site", "site": ["Ba", "2i", 0.421, 0.7863, 0.412]}, "method": {"name": "r²SCAN supercell at one k-point, searched from several starting structures in PBEsol, relaxed in VASP, given its energies by single points in our DFT code, corrected for its size, and set against HSE06's band edges", "program": "VASP 6.6.1 for the supercells' structures, with our DFT code for their energies, our DFT code for the band edges and the permittivity, and pydefect 0.10.1 for the correction", "known_error": "Twenty-four acceptors' levels were 0.26 eV from measured ones on average, and mostly too deep, and localised holes were up to 0.8 eV too deep; formation energies were 0.5 eV off for Schottky and Frenkel pairs, nearly all in halides, and a like calculation of neutral oxygen vacancies was 0.8 eV off. All those tests but the oxygen vacancies' had VASP's energies for the supercells, and not our DFT code's. The cells weren't relaxed again in our DFT code, which would usually change the energies only slightly. A capture's relaxation and emission peak are more sensitive to that."}, "notes": ["Charges from +1 to −1 were calculated, in a supercell of 81 atoms whose images lie 10.8 Å apart. There, at one mean-value k-point, away from Γ, VASP relaxed nine defect structures with PBEsol, and then, with r²SCAN, the best at each charge that the defect held. A relaxation stops, often at its first step in the second functional, once it is predicted to gain under 4 meV more in the first or 8 meV in the second, and that gain is counted. One that runs out of steps may have up to 50 meV left. The size correction (after Kumagai and Oba) uses a static permittivity of 8.5 to 15.4 by axis. Of two sites it is on the one that is lowest at a charge of −1, by 0.15 eV in PBEsol. Its other charges were started only there, and on another site its levels may differ.", "Only the nearest neighbours are listed, so longer bonds may be left out. In such a compound of V, HSE06's gap may be too wide as well as too narrow, and the levels' depths err with it. The edges' error also passes into the formation energies of charged states, and of those with a shallow or localised carrier.", "The remaining notes are on the crystal's structure and ground state.", "The gap in r²SCAN is typically 20 to 30% too narrow, by our tests."], "caution": "Some of these results are doubtful; see the notes after them.", "structure": {"cell": {"a": 4.747, "b": 8.826, "c": 9.494, "alpha": 89.07, "beta": 77.82, "gamma": 79.05}, "sites": [["Ba", "1a", 0, 0, 0], ["Ba", "2i", 0.421, 0.7863, 0.412], ["V", "2i", 0.2522, 0.5998, 0.7682], ["P", "2i", 0.1906, 0.6288, 0.1348], ["P", "2i", 0.2879, 0.1492, 0.2873], ["O", "2i", -0.0031, 0.7548, 0.2378], ["O", "2i", 0.0055, 0.2041, 0.2263], ["O", "2i", 0.0543, 0.4826, 0.1317], ["O", "2i", 0.2042, 0.1006, 0.4431], ["O", "2i", 0.2399, 0.5433, 0.6098], ["O", "2i", 0.2689, 0.6865, 0.9831], ["O", "2i", 0.4417, 0.2886, 0.2932], ["O", "2i", 0.4748, 0.575, 0.1959], ["O", "2i", 0.4717, 0.0162, 0.1895]], "relaxed_in": "r²SCAN", "starting_structure": "a guess, made by putting other elements into another crystal's structure, and relaxing or resizing it with learned potentials"}, "values": {"host_band_gap_eV": 3.22, "stable_charges": [0, -1], "further_charges_may_be_stable": true, "transition_levels": [{"charges": "0/-1", "above_valence_band_eV": 1.22, "below_conduction_band_eV": 2.0, "kind": "hole localised at the defect"}], "formation_energy_with_fermi_level_at_valence_band_top_eV": {"0": 1.44, "-1": 2.65}, "formation_energy_with_fermi_level_in_mid_gap_eV": 1.05, "growth_for_these_energies": {"chemical_potentials_from_elements_at_0_K_eV": {"K": -3.58, "Ba": -7.28}, "in_equilibrium_with": ["solid Ba₂P₂O₇ from the Materials Project", "solid BaVO₂(PO₄) from the Materials Project", "solid BaV(PO₄)₂ from OQMD", "solid KV₂O₄(PO₄)"]}, "unpaired_electrons": {"0": 1, "-1": 0}, "capture_of_a_carrier": {"charge_before": 0, "captures": "electron", "zero_phonon_line_eV": 2.0, "relaxation_energy_eV": 1.14, "mean_phonon_energy_meV": 72, "huang_rhys_factor": 15.8, "classical_barrier_to_nonradiative_capture_eV": 0.16, "emission_peak_if_radiative_eV": 0.86, "emission_width_at_300_K_eV": 0.72}}, "ground_state": {"method": "r²SCAN", "program": "our DFT code", "energy_above_hull_meV_per_atom": 0, "magnetic_order": "none"}, "notes_on_the_results": {"notes": ["Aligned by the mean electrostatic potential, HSE06's valence-band top lies 0.78 eV below r²SCAN's, and its conduction-band bottom 0.48 eV above r²SCAN's, whose gap is 1.95 eV with the supercell's settings. Unless it is said below, a deep level stays put while those edges move, so its depth changes by that edge's shift.", "The formation energies and levels are from single points in our DFT code with r²SCAN, at the same k-point, on the structures that VASP relaxed: the perfect cell's and the defect's at a charge of −1, and also as the trapped hole distorts it. The elements' energies are our DFT code's too, as the chemical potentials are. The structures, the spins, the orbitals that decide which states count and the relaxation that follows a capture are VASP's. So are r²SCAN's own gap and band edges above, and the energy by which the perfect crystal traps a carrier, which therefore compares only roughly with the energies here.", "At the level (0/−1) the hole is localised on a pair of O that were 2.50 Å apart. Its energy is taken from the orbital that it empties, in the distorted cell with that orbital filled, since r²SCAN would spread it out, and moves with the valence-band top from r²SCAN to HSE06. It isn't known whether the defect can turn positive, since no starting structure put a second hole into the first one's distortion.", "At a charge of −1, it has 10 O at 2.71 to 3.16 Å, where Ba had 10 O at 2.73 to 3.04 Å. At a charge of 0 the defect has the localised hole. It is shared by two O, which close from 2.50 to 2.35 Å and hold 50% and 36% of its orbital.", "By these energies the crystal can't form from O₂ at 1000 K and 1 bar (−1.10 eV for O), so the growth that needs the least of that gas is taken, whether or not it is the best.", "At a charge of 0 the defect can capture an electron from the conduction-band bottom, which frees 2.00 eV. The atoms then move, by 3.6 amu^½ Å in mass-weighted distance, and give 1.14 eV to phonons, so the emission peaks at 0.86 eV. Of that relaxation, 0.37 eV is the correction for the cell's size, mostly for the ions' polarisation beyond it. The motion and its forces are only those within the cell. By the forces that set off that motion, the phonons' mean energy is 72 meV, and so the Huang–Rhys factor is 16. That makes the band 0.68 eV wide at half its height in the cold, and 0.72 eV at 300 K. The two states' parabolas cross 0.16 eV up, which is the classical barrier to capture without light. Any error in HSE06's gap passes into these energies. Stiff modes rule the phonons' mean energy, so the Huang–Rhys factor is a lower bound. The electron is taken from its band's edge, though by this method it first traps itself in this crystal, by 0.70 eV, which would lower the zero-phonon line by as much. In our tests in GaN, this method's emission peaks were 0.15 to 0.9 eV too low.", "By this method a hole also traps itself in the perfect crystal, by 0.83 eV, so no more than the rest of its depth binds it to the defect.", "With the Fermi level less than 0.56 eV below the conduction-band bottom its energy is below zero, so it would form until it had pushed the Fermi level back."]}, "run_times": {"this_property": ["Our DFT code, r²SCAN single point (27 atoms, 36 k-points): 8 s on 16 vCPUs (Intel Xeon).", "Our DFT code, HSE06 single point with band energies (27 atoms, 36 k-points, bands at 3 k-points): 7.8 min on 32 vCPUs (Intel Xeon).", "Our DFT code, r²SCAN single point with band energies (27 atoms, 63 k-points, bands at 4 k-points): 11 s on 16 vCPUs (Intel Xeon).", "Our DFT code, r²SCAN DFPT Γ-point phonons, permittivity and Born charges with their ground state (27 atoms, 48 k-points, further k-points of its own for the field's response): 2.3 min on 16 vCPUs (Intel Xeon).", "pydefect, finite-size charge corrections, 18 runs: 1 to 4 s each on 4 vCPUs, summing to 41 s.", "Our DFT code, r²SCAN single point, 3 runs (81 atoms, 1 k-point): from 20 s to 69 s (charged cell) on 4 vCPUs (Intel Xeon), summing to 2.4 min.", "Our DFT code, r²SCAN single point with band energies (27 atoms, 63 k-points, bands at 13 k-points): 43 s on 4 vCPUs (Intel Xeon).", "Its runs, timed or not, include those on the perfect crystal, and any on an element, but not those behind its hull of competing phases."]}}